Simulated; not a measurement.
{"molecule": "CuCp(OH)", "what": "The cross section and rate for the ionisation of (cyclopentadienyl)(hydroxo)copper by electrons, with its polarisability, in the gas", "formula": "C5H6CuO", "ligands": {"Cp": "cyclopentadienyl", "OH": "hydroxo"}, "about": "Each species is calculated as one molecule in vacuum, in its lowest form found. Molecules are chosen to fill series, and some have never been made.", "series": ["The ions of MCp(OH), in the gas", "The ions of Cu(OH)X, in the gas", "The ions of CuCp₂₋ₙ(OH)ₙ, in the gas"], "method": {"structure": "The lowest form found of the neutral, a doublet, from starts that the learned potential OrbMol-v2 proposed. It was relaxed in ωB97X-D3(BJ), in PySCF.", "cross_section": "The binary-encounter-Bethe (BEB) model of Kim and Rudd (Phys. Rev. A 50, 3954), a formula with no fitted constant, on the binding and kinetic energies of Hartree–Fock orbitals from PySCF 2.15.1. Those are in def2-TZVP. The level with the largest share (92%) of the orbital that ωB97X-D3(BJ)'s ion lacks is moved to ωB97M-V's vertical ionisation energy, as is any that lies above that, and the others keep Hartree–Fock's energies, which are often too deep. The rates depend strongly on those levels, so they're rougher than the peak. It's the total over all the ions that a collision gives, but leaves out excitation followed by autoionisation. Orbitals of like energies are listed together. Atoms beyond Ne have that basis uncontracted, and SBKJC core potentials, after Huo and Kim (Chem. Phys. Lett. 319, 576). Ionisation from those cores is left out.", "on_G₀W₀'s_levels": "The same sum, on ωB97X-D3(BJ)'s orbitals in that basis, with their binding energies from PySCF's G₀W₀ (density-fitted, by analytic continuation), and with no level moved. Each estimates a band of the photoelectron spectrum, without spin–orbit coupling, though beyond about 20 eV a real band often breaks up into satellites. Levels that DFT puts deeper than 40 eV only keep DFT's energies, and are marked so. A level's make-up is Löwdin's, in the free atoms' orbitals. Each spin has levels of its own, which only roughly stand for the ion's multiplets.", "dipole_and_polarisability": "ωB97M-V without its VV10 term, in PySCF, with all electrons in x2c-TZVPPall and diffuse functions. The polarisability is the electronic part alone, from the dipole in small static fields."}, "checks_against_measurements": ["On 1 measured peak cross section of a transition metal's compound, BEB on Hartree–Fock's levels is off by 0.30 Å² (2.0%), but that is too few to judge. BEB on G₀W₀'s levels is off by 9.7%.", "The rates, and the cross sections away from the peak, aren't checked.", "On 23 measured first photoelectron bands of transition metals' compounds (mostly closed shells), G₀W₀ is off by a mean of 0.25 eV (2.6%) and at most 0.7 eV, which passes the limit of 5% that was set beforehand. Their deeper levels aren't checked.", "On 16 measured polarisabilities (of hydrides, halides, three metallocenes and OsO4), ωB97M-V is off by a mean of 0.31 Å³ (3.6%), which passes the limit of 6% that was set beforehand, as do its trends. It had no case like this one, so this counts as unchecked."], "vertical_ionisation_energy_eV": {"ωB97M-V": 8.47, "PBE0-D3(BJ)": 8.28, "r²SCAN-D4": 8.01, "B2GP-PLYP-D3(BJ)": 8.58, "CCSD(T)": 8.49}, "Hartree–Fock_orbitals_[binding_eV,kinetic_eV,electrons]": [[9.0, 36.6, 1], [9.0, 37.7, 2, "moved to the ionisation energy"], [9.5, 34.1, 1], [11.9, 56.8, 1], [12.3, 61.3, 1], [12.4, 67.3, 2], [14.6, 37.7, 4], [15.1, 35.6, 2], [15.2, 51.4, 1], [15.4, 43.2, 2], [15.5, 36.0, 1], [15.9, 68.5, 2], [18.0, 233.6, 1], [18.5, 255.6, 1], [19.0, 201.1, 1], [19.2, 123.5, 2], [19.6, 172.5, 1], [19.7, 215.9, 1], [20.3, 243.5, 1], [20.5, 46.1, 1], [20.6, 77.6, 1], [20.6, 92.4, 2], [20.7, 136.0, 1], [21.1, 212.6, 1], [22.4, 263.9, 1], [26.5, 49.4, 1], [26.6, 42.8, 3], [32.4, 38.3, 2], [34.0, 73.5, 2], [95.9, 138.2, 3], [98.0, 138.7, 1], [100.4, 139.6, 2], [145.1, 72.5, 1], [148.3, 73.0, 1], [306.1, 435.9, 10], [557.8, 794.5, 2]], "BEB_cross_section_Å²": {"10 eV": 0.386, "12 eV": 1.05, "15 eV": 2.23, "20 eV": 4.92, "30 eV": 9.14, "50 eV": 13.1, "70 eV": 14.2, "100 eV": 14.3, "200 eV": 12.0, "500 eV": 7.53, "1000 eV": 4.72}, "its_peak": {"eV": 84, "Å²": 14.4}, "BEB_rate_coefficient_for_Maxwellian_electrons_m³_per_s": {"kT = 2 eV": {"value": 5.3e-16, "with_the_methods'_highest_and_lowest_ionisation_energies": [5.1e-16, 6.4e-16]}, "kT = 3 eV": {"value": 3.5e-15, "with_the_methods'_highest_and_lowest_ionisation_energies": [3.4e-15, 3.9e-15]}, "kT = 5 eV": {"value": 1.9e-14, "with_the_methods'_highest_and_lowest_ionisation_energies": [1.9e-14, 2.1e-14]}, "kT = 10 eV": {"value": 9.6e-14, "with_the_methods'_highest_and_lowest_ionisation_energies": [9.5e-14, 9.9e-14]}}, "on_G₀W₀'s_levels": {"G₀W₀_levels_[binding_eV,kinetic_eV,electrons,make-up]": [[8.5, 73.6, 2, "80% C 2p"], [8.7, 69.4, 1, "85% C 2p"], [9.3, 49.5, 1, "48% C 2p, 46% O 2p"], [10.0, 112.0, 1, "63% O 2p, 25% Cu 3d"], [10.3, 105.9, 1, "67% O 2p, 21% Cu 3d"], [10.5, 64.0, 1, "81% O 2p"], [10.6, 120.7, 1, "43% Cu 3d, 36% O 2p"], [11.3, 186.9, 1, "62% Cu 3d"], [11.4, 246.8, 2, "92% Cu 3d"], [11.7, 185.8, 1, "59% Cu 3d"], [11.9, 246.0, 2, "90% Cu 3d"], [12.2, 194.0, 1, "68% Cu 3d"], [12.6, 194.7, 1, "68% Cu 3d"], [13.4, 77.0, 2, "61% C 2p"], [13.5, 44.4, 3, "75% C 2p"], [13.8, 175.3, 1, "63% Cu 3d, 23% C 2p"], [14.1, 35.0, 1, "69% C 2p"], [14.1, 39.7, 1, "68% C 2p, 26% H 1s"], [14.2, 51.3, 3, "66% C 2p"], [15.4, 82.9, 2, "48% O 2p, 20% Cu 3d"], [17.9, 30.1, 2, "54% C 2p, 29% H 1s"], [18.4, 37.5, 4, "48% C 2p, 25% C 2s"], [22.9, 42.8, 4, "56% C 2s, 30% C 2p"], [27.5, 39.7, 2, "62% C 2s, 25% C 2p"], [28.8, 73.3, 2, "74% O 2s"], [81.2, 137.7, 6, "100% Cu 3p", "DFT's"], [125.0, 72.2, 2, "99% Cu 3s", "DFT's"], [280.2, 435.5, 10, "99% C 1s", "DFT's"], [521.9, 793.9, 2, "100% O 1s", "DFT's"]], "BEB_cross_section_Å²": {"10 eV": 0.273, "12 eV": 0.938, "15 eV": 2.41, "20 eV": 5.48, "30 eV": 10.3, "50 eV": 14.9, "70 eV": 16.3, "100 eV": 16.5, "200 eV": 14.2, "500 eV": 9.07, "1000 eV": 5.73}, "its_peak": {"eV": 89, "Å²": 16.6}, "BEB_rate_coefficient_for_Maxwellian_electrons_m³_per_s": {"kT = 2 eV": 4.9e-16, "kT = 3 eV": 3.5e-15, "kT = 5 eV": 2.1e-14, "kT = 10 eV": 1.1e-13}, "agreement": "Its first level, at 8.49 eV, is within 1% of ωB97M-V's vertical ionisation energy. Its peak is 15% above that on Hartree–Fock's levels, and its rate at kT = 3 eV is 1% above theirs."}, "in_ωB97M-V": {"dipole_moment_D": 2.52, "mean_polarisability_Å³": 13.4}, "atoms_in_ωB97X-D3(BJ)_Å": "Cu 0.000 0.000 0.000; C 0.485 -0.578 2.149; C 1.544 -1.002 1.340; C 2.074 0.156 0.659; C 1.367 1.303 1.107; C 0.342 0.849 1.979; H -0.152 -1.210 2.768; H 1.891 -2.027 1.210; H 2.910 0.151 -0.041; H 1.545 2.334 0.800; H -0.398 1.475 2.480; O -1.156 -0.402 -1.292; H -1.336 0.311 -1.914", "run_times": ["ωB97X-D3(BJ) relaxations of a neutral species, with its vibrations, and its single points in four functionals and with spin–orbit coupling, and its ions at that structure, its Hartree–Fock orbitals and its dipole in small fields, in PySCF (13 atoms): 855 s on 8 vCPUs (AMD EPYC).", "ωB97X-D3(BJ) single points of a neutral and its cation, with the neutral's Hartree–Fock orbitals and G0W0 levels, in PySCF (13 atoms): 330 s on 4 vCPUs (Intel Xeon)."]}